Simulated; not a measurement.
{"formula": "PbZrO3", "space_group": "Cm", "property": "spontaneous polarisation and its reversal", "method": {"name": "r²SCAN, by the Berry phase along a path from a relaxed non-polar structure, at 0 K", "program": "The DFT code, with our own scripts for that structure, the path, the branch and the barrier", "known_error": "In our tests on 22 ferroelectric phases, the polarisation at 0 K was typically 28% from the one measured at finite temperature and usually too high, by half or more in all five with barriers under 5 meV per atom. At worst it was 6.6 times the measured one in SrBi₂Ta₂O₉ and 3.5 times in Sn₂P₂S₆, or 1.9 and 2.3 times other published values, which we took up only after seeing those misses. No measurement tests the barrier or the field."}, "notes": ["The polarisation is the change from the reference, a non-polar structure halfway to the reversed crystal, on the one branch that the Berry phase follows over 6 points of a path from there to the crystal, which are interpolated and not relaxed. It is the charge that this route carries, and one that moves other atoms, or turns whole molecules, can give another size or the opposite sign.", "The components add as vectors along the cell's oblique axes, and so aren't projections.", "The reference was relaxed with its symmetry held, and is given with its own axes, origin and order of sites.", "The shifts of the crystal's sites run from the reference to the crystal, and are measured from the mean of the O atoms.", "The reference is the top of the path. Another route could be easier.", "The ideal field comes from the path's steepest slope of the energy against the polarisation, with the whole crystal turning over at once. Real crystals switch at far lower fields, by moving the walls between domains, if they don't break down first.", "References were sought only in the crystal's primitive cell. An antipolar order that needs a larger cell wasn't tried, and could lie far lower, even below the crystal.", "Where a cation has a lone pair, as Pb, Bi and Sn can, r²SCAN can greatly overstate the polar distortion, as it did in PbTiO₃ and Sn₂P₂S₆.", "The values leave out spin–orbit coupling.", "The remaining notes are on the crystal's structure and ground state.", "The gap in r²SCAN is typically 20 to 30% too narrow, by our tests.", "With spin–orbit coupling a gap in r²SCAN is usually too narrow, so it needn't be nearer the real one than the gap without."], "structure": {"cell": {"a": 8.39, "b": 8.267, "c": 4.203, "beta": 90.6}, "sites": [["Pb", "2a", 0, 0, 0], ["Pb", "2a", 0.4837, 0, 0.9485], ["Zr", "4b", 0.2133, 0.2505, 0.5209], ["O", "2a", 0.1613, 0, 0.5526], ["O", "2a", 0.7129, 0, 0.5795], ["O", "4b", 0.1873, 0.233, 0.0392], ["O", "4b", 0.4516, 0.2193, 0.5635]], "relaxed_in": "r²SCAN", "starting_structure": "a calculated one from the Materials Project"}, "values": {"spontaneous_polarisation_μC_per_cm2": 67.0, "switching_barrier_upper_bound_meV_per_atom": 22.9, "polar_well_depth_upper_bound_meV_per_atom": 22.9, "ideal_switching_field_upper_bound_MV_per_cm": 5.7, "its_components_along_the_axes_μC_per_cm2": {"a": 50.7, "c": -43.2}, "quanta_between_branches_μC_per_cm2": {"a": 92.2, "c": 46.2}, "shifts_along_the_polarisation_Å": {"Pb1": 0.53, "Pb2": 0.56, "Zr": 0.23, "O1": 0.15, "O2": -0.27, "O3": 0.02, "O4": 0.04}, "reference_band_gap_eV": 2.55, "reference_energy_above_the_crystal_meV_per_atom": 22.9, "reference_structure": {"space_group": "P4/mbm", "cell": {"a": 5.806, "c": 4.201}, "sites": [["Pb", "2c", 0, 0.5, 0.5], ["Zr", "2a", 0, 0, 0], ["O", "2b", 0, 0, 0.5], ["O", "4g", 0.1972, 0.6972, 0]]}}, "ground_state": {"method": "r²SCAN", "program": "dft", "energy_above_hull_meV_per_atom": 38, "magnetic_order": "none"}, "notes_on_the_results": {"notes": ["The path has a gap at every point that was calculated.", "Another reference, in space group Cmmm, lies 25.3 meV per atom above the crystal. Its unrelaxed path's barrier is 25.3 meV per atom. It gives the same polarisation.", "The remaining notes are on the crystal's structure and ground state.", "The crystal's relaxation began in space group Pm with 20 atoms in the primitive cell, and ended within 0.03 Å of the higher symmetry of space group Cm."]}, "run_times": {"this_property": ["r²SCAN relaxation, 3 runs (10 atoms, 64 k-points): from 17 s (6 steps) to 18 s (5 steps) on 4 vCPUs (AMD EPYC), summing to 52 s.", "r²SCAN relaxation (10 atoms, 250 k-points, 2 steps): 8 s on 16 vCPUs (AMD EPYC).", "r²SCAN single point (10 atoms, 300 k-points): 13 s on 4 vCPUs (AMD EPYC).", "r²SCAN single point with band energies, 4 runs (10 atoms): from 7 s (72 k-points, bands at 20 k-points) to 19 s (64 k-points, bands at 136 k-points) on 4 vCPUs (AMD EPYC), summing to 46 s.", "r²SCAN single point with Berry-phase polarisation, 11 runs (10 atoms, 150 k-points): 15 to 43 s each on 4 vCPUs (AMD EPYC), summing to 6.5 min.", "Together these used 35 vCPU-minutes."]}}